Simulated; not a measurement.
{"formula": "LiHF", "space_group": "Fmmm", "property": "electric field gradients and quadrupole couplings", "method": {"name": "r²SCAN+rVV10", "program": "dft", "known_error": "In our tests on 74 crystals, 83 quadrupole couplings of various elements lay typically 10% from the measured ones, and within 25% four times in five, though small ones can be far off."}, "notes": ["The gradients are for atoms at rest. Vzz is the tensor's principal value of largest size. A coupling is the size of eQVzz/h, for the isotope's tabulated quadrupole moment Q (Stone, IAEA, INDC(NDS)-0833, 2021).", "Our tests had no ²H.", "The remaining notes are on the crystal's structure and ground state.", "The gap in r²SCAN+rVV10 is typically 20 to 30% too narrow, by our tests."], "structure": {"cell": {"a": 3.862, "b": 3.882, "c": 13.316}, "sites": [["Li", "8i", 0, 0, 0.1776], ["H", "8g", 0.0965, 0, 0], ["F", "8i", 0, 0, 0.3274]], "relaxed_in": "r²SCAN+rVV10", "starting_structure": "a calculated one from the Alexandria database"}, "values": {"sites": {"Li": {"Vzz_1e21_V_per_m2": 0.174, "asymmetry": 0.05, "Vzz_axis": "along c (towards a neighbouring F)", "isotope": "7Li", "quadrupole_coupling_size_MHz": 0.168, "highest_NQR_line_MHz": 0.084}, "H": {"Vzz_1e21_V_per_m2": 3.15, "asymmetry": 0.03, "isotope": "2H", "quadrupole_coupling_size_MHz": 0.218, "highest_NQR_line_MHz": 0.165}, "F": {"Vzz_1e21_V_per_m2": -0.33, "asymmetry": 0.08}}}, "ground_state": {"method": "r²SCAN+rVV10", "program": "dft", "energy_above_hull_meV_per_atom": 58, "magnetic_order": "none"}, "notes_on_the_results": {"notes": ["The remaining notes are on the crystal's structure and ground state.", "The crystal's relaxation began in space group C2/m with 6 atoms in the primitive cell, and ended within 0.03 Å of the higher symmetry of space group Fmmm."]}, "run_times": {"this_property": ["r²SCAN+rVV10 single point with electric field gradients (6 atoms, 800 k-points): 9 s on 4 vCPUs (Intel Xeon)."]}}